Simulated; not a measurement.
{"material": "amorphous SiO₂/largely crystalline HfO₂ with an oxide layer of 50% B and 50% Ca, at 10.9×10¹⁴ cations/cm²", "family": "thinner and thicker dipole layers between amorphous silica and largely crystalline hafnia", "design": {"dopant": "B", "codopant": "Ca", "share": 50, "cations": 12}, "added_cations_1e14_per_cm2": {"B": 5.44, "Ca": 5.44}, "method": "Learned potentials made this structure. NEP89 quenched the two films, and PET-MAD relaxed them, and then, with every mass set to 25 u, melted the middle of the stack at 5000 K, held it at 3200 K for 4.5 ps, cooled it to 1400 K in 9 ps and then to 100 K, and relaxed it. r²SCAN at 500 eV (PAW, Γ point, dipole correction) then relaxed it for up to 12 steps, towards 0.12 eV/Å. Atoms tagged 0 stayed where the potentials put them, and those tagged 2 moved as one body. The undoped stacks' and crystalline oxides' values were calculated beforehand in the DFT code, with the same PAW files. A threshold shift is the vacuum step of a blank, which is the same stack with a layer of HfO₂, less this stack's. The blank's layer has as many cations as this one. What HSE06 adds to the blank is taken from a blank with eight. No cell was tested for whether bonds still join the silica to the hafnia.", "check_against_measurements": "At this dose the method failed its check. With La, Al and Y, mean shifts from the blank were 0.37 V off, where predicting no shift gives 0.29, though the three came out in the measured order. From the stack with no layer, which wasn't the check's zero, they were 0.20 V off. The measured values were interpolated or scaled from other doses, and the other elements and quantities are unchecked at this one. No measured shift was compared for B. No measured shift was compared for Ca.", "limits": "There is no silicon channel, gate metal or fixed charge, and the layer was put at the interface by hand. The potentials have no explicit long-range electrostatics. PET-MAD's energies favour large dipoles more than r²SCAN's do, so it probably exaggerates differences between layers. The slab's free faces can set its gap. The melt's height is fixed by an assumed volume for each oxide, which the added thickness mostly repeats.", "note": "This is one small glass. Its step scatters from glass to glass by 0.6 to 1.2 V, depending on the layer, so only the mean of many is a prediction. A state's shares are as the DFT code divides it among the atoms, and another division would give other shares.", "zero_of_the_shifts": "The blank only adds HfO₂ to HfO₂, which should shift nothing, yet its vacuum step lies 0.41 ± 0.05 V from that of the stack with no layer, for an unknown cause. So the zero of these shifts is unsure by about that much, and those from the blank were mostly more negative than the measured ones.", "threshold_shift_of_all_cells_V": {"mean": -0.853, "standard_error": 0.074, "cells": 128, "mean_from_the_stack_with_no_layer": -0.443}, "r2SCAN": {"vacuum_step_hafnia_less_silica_eV": -1.743, "slab_gap_eV": 3.804, "highest_filled_state_shares": {"Si": 0.05, "O": 0.94, "Hf": 0.0, "B": 0.0, "Ca": 0.01}, "lowest_empty_state_shares": {"Si": 0.0, "O": 0.4, "Hf": 0.6, "B": 0.0, "Ca": 0.0}, "threshold_shift_V": -0.1, "largest_force_left_eV_per_angstrom": 0.518, "dopants": {"B": {"effective_coordination_number": 2.94, "oxygen_bond_angstrom": 1.376, "share_of_its_oxygens_on_Si": 0.35, "share_of_its_oxygens_on_Hf": 0.41}, "Ca": {"effective_coordination_number": 4.99, "oxygen_bond_angstrom": 2.347, "share_of_its_oxygens_on_Si": 0.53, "share_of_its_oxygens_on_Hf": 0.37}}, "Si_O_Si_bridges": 41, "oxygens_on_one_Si": 14, "O_O_bonds": 0}, "structure_from_the_learned_potentials": {"cell_angstrom": [10.5, 10.5, 30.0], "elements": "Si O O O O Si O Si O O O O O O O O Si O O O O Si Si O Si Si Si Si O O O O O O O O O Si O O O Si Si O O O Si O Si Si Si Si O O Si O O O O O O O Si Si O O Si Si O Si O O Hf O O O Hf O O Hf O Hf Hf Hf O O O Hf Hf Hf O O O O O O O O O O O Hf O Hf Hf O O O Hf Hf O Hf O Hf O O O O O Hf Hf O O O O O Hf O O O O Hf Hf O Hf O O O O O O O Hf Hf O O O O O O O O O B Ca B O B B O O Ca B O B Ca Ca O O Ca Ca", "tags": "111110011001101000000000011101110111111111001001100110110110101100000001212111111121211212121212122122221121111111212222212221112212211122221222111111111111111111111111111", "positions_angstrom": [[2.323, 3.464, 14.653], [4.772, 4.64, 11.294], [9.129, 8.302, 13.004], [8.597, 8.873, 10.534], [4.135, 0.196, 10.508], [8.188, 0.898, 6.98], [1.486, 5.811, 5.331], [3.864, 4.984, 12.588], [0.864, 7.66, 11.403], [5.612, 6.841, 7.327], [10.018, 4.666, 8.59], [0.904, 4.367, 14.624], [0.802, 6.112, 20.68], [2.063, 1.444, 7.951], [7.123, 9.994, 12.602], [3.98, 1.221, 6.002], [5.26, 0.381, 6.573], [0.76, 6.857, 7.646], [5.217, 0.581, 8.173], [10.128, 4.132, 6.084], [8.543, 2.496, 7.306], [6.962, 6.324, 8.126], [1.515, 7.2, 6.24], [6.756, 0.891, 6.168], [4.861, 9.972, 9.282], [1.31, 6.176, 11.398], [9.954, 1.545, 11.382], [8.621, 7.374, 14.212], [9.312, 0.175, 6.005], [4.855, 5.705, 13.713], [6.501, 2.608, 13.364], [8.889, 8.259, 15.547], [3.102, 7.544, 6.454], [9.715, 0.023, 11.867], [2.711, 6.033, 12.241], [3.228, 3.687, 13.296], [6.232, 9.411, 9.868], [6.546, 0.307, 16.908], [1.794, 10.436, 10.115], [10.424, 1.552, 9.783], [6.475, 5.568, 9.467], [7.736, 3.252, 12.601], [1.259, 4.335, 6.044], [4.125, 8.691, 8.588], [1.597, 5.586, 9.912], [7.865, 5.227, 7.26], [2.407, 1.551, 6.32], [9.369, 2.689, 16.492], [10.191, 4.787, 13.582], [0.943, 5.465, 8.467], [9.067, 4.085, 7.339], [7.691, 9.142, 9.262], [8.564, 2.349, 11.493], [0.387, 9.993, 7.87], [8.472, 9.468, 12.027], [0.976, 1.138, 18.853], [1.448, 0.438, 5.624], [7.362, 4.621, 11.767], [4.858, 8.394, 13.808], [7.754, 7.709, 8.559], [7.517, 1.296, 15.98], [8.077, 10.421, 8.325], [6.184, 5.431, 11.038], [5.681, 7.128, 13.326], [0.643, 8.482, 5.687], [5.111, 9.277, 6.248], [0.287, 9.986, 6.247], [4.492, 8.036, 7.132], [2.027, 2.975, 5.587], [0.948, 0.635, 8.871], [1.867, 4.512, 7.547], [0.243, 5.134, 12.127], [8.486, 9.787, 23.131], [8.724, 2.79, 20.952], [4.606, 9.78, 24.617], [3.468, 4.42, 19.091], [2.219, 2.777, 19.396], [3.535, 2.723, 21.013], [8.78, 9.937, 21.063], [4.991, 7.939, 20.529], [5.91, 5.38, 18.583], [7.724, 6.444, 19.25], [0.652, 1.026, 24.228], [2.18, 9.998, 19.198], [7.371, 1.038, 22.848], [8.749, 1.083, 19.021], [0.812, 2.796, 20.84], [5.903, 1.033, 24.241], [7.584, 2.743, 19.06], [3.243, 6.271, 23.137], [7.124, 3.311, 17.103], [1.797, 9.773, 24.655], [4.145, 7.072, 18.702], [4.606, 6.275, 24.618], [8.64, 4.519, 19.038], [1.798, 6.27, 24.656], [5.266, 10.362, 16.109], [7.051, 6.287, 24.669], [1.801, 2.772, 24.654], [10.454, 8.512, 17.156], [4.656, 4.53, 22.653], [0.654, 8.024, 24.232], [4.652, 1.028, 22.656], [0.653, 4.523, 24.231], [2.222, 6.096, 19.172], [7.682, 9.715, 17.331], [4.609, 2.782, 24.61], [6.256, 0.927, 18.497], [4.874, 1.043, 20.442], [10.421, 8.023, 20.664], [0.931, 4.368, 18.801], [10.107, 1.088, 20.55], [7.095, 6.903, 14.134], [10.078, 4.481, 20.536], [9.899, 1.038, 22.644], [5.996, 2.882, 20.271], [9.903, 8.032, 22.648], [4.656, 8.023, 22.659], [9.856, 9.787, 24.602], [5.902, 4.533, 24.243], [8.489, 6.286, 23.137], [6.035, 9.883, 20.701], [7.374, 8.035, 22.851], [7.052, 2.784, 24.663], [7.048, 9.784, 24.66], [8.814, 6.228, 20.987], [4.896, 4.671, 20.524], [1.627, 8.043, 19.503], [2.125, 1.023, 22.84], [9.857, 6.281, 24.61], [3.525, 6.288, 20.994], [8.487, 2.787, 23.132], [3.242, 9.774, 23.138], [3.553, 9.707, 20.76], [7.608, 9.738, 19.382], [1.53, 6.709, 17.279], [9.9, 4.535, 22.647], [2.129, 8.022, 22.847], [7.373, 4.54, 22.852], [2.125, 4.523, 22.842], [6.145, 6.267, 20.87], [9.859, 2.783, 24.604], [5.904, 8.03, 24.246], [3.241, 2.775, 23.133], [3.194, 3.794, 15.932], [6.016, 6.91, 11.736], [8.974, 8.15, 19.328], [5.066, 6.412, 16.596], [6.448, 8.048, 19.071], [3.504, 1.127, 18.981], [1.796, 1.942, 14.584], [0.543, 2.016, 12.532], [9.641, 6.115, 14.395], [0.804, 1.4, 13.786], [4.208, 8.438, 15.978], [5.059, 6.291, 17.915], [2.768, 0.004, 12.348], [1.275, 8.062, 17.279], [8.046, 2.508, 16.44], [0.785, 9.929, 20.731], [8.947, 3.761, 13.634], [10.273, 4.791, 16.815], [2.848, 0.063, 11.02], [8.848, 6.624, 17.327], [9.326, 7.748, 16.748], [5.248, 0.34, 13.175], [5.346, 4.33, 15.628], [0.179, 0.321, 14.294], [2.227, 9.081, 17.282], [0.967, 9.266, 12.748], [9.702, 0.261, 16.271]]}, "structure_after_r2SCAN": {"cell_angstrom": [10.5, 10.5, 30.0], "elements": "Si O O O O Si O Si O O O O O O O O Si O O O O Si Si O Si Si Si Si O O O O O O O O O Si O O O Si Si O O O Si O Si Si Si Si O O Si O O O O O O O Si Si O O Si Si O Si O O Hf O O O Hf O O Hf O Hf Hf Hf O O O Hf Hf Hf O O O O O O O O O O O Hf O Hf Hf O O O Hf Hf O Hf O Hf O O O O O Hf Hf O O O O O Hf O O O O Hf Hf O Hf O O O O O O O Hf Hf O O O O O O O O O B Ca B O B B O O Ca B O B Ca Ca O O Ca Ca", "tags": "111110011001101000000000011101110111111111001001100110110110101100000001212111111121211212121212122122221121111111212222212221112212211122221222111111111111111111111111111", "positions_angstrom": [[2.578, 3.551, 14.861], [5.158, 4.522, 11.448], [9.276, 8.291, 12.797], [8.702, 8.978, 10.444], [4.116, 0.127, 10.535], [8.188, 0.898, 6.98], [1.486, 5.811, 5.331], [4.193, 4.925, 12.678], [1.35, 7.712, 11.532], [5.612, 6.841, 7.327], [10.018, 4.666, 8.59], [1.31, 4.615, 14.632], [1.755, 6.728, 20.403], [2.063, 1.444, 7.951], [7.282, 10.084, 12.529], [3.98, 1.221, 6.002], [5.26, 0.381, 6.573], [0.76, 6.857, 7.646], [5.217, 0.581, 8.173], [10.128, 4.132, 6.084], [8.543, 2.496, 7.306], [6.962, 6.324, 8.126], [1.515, 7.2, 6.24], [6.756, 0.891, 6.168], [4.861, 9.972, 9.282], [1.608, 6.202, 11.391], [10.08, 1.626, 11.405], [8.871, 7.494, 14.125], [9.312, 0.175, 6.005], [5.069, 5.818, 13.738], [6.802, 3.236, 13.659], [9.217, 8.537, 15.3], [3.102, 7.544, 6.454], [9.869, 0.088, 11.862], [2.985, 5.779, 12.138], [3.678, 3.733, 13.66], [6.24, 9.426, 9.891], [7.37, 0.656, 16.73], [1.796, 10.425, 10.089], [10.459, 1.6, 9.782], [6.548, 5.555, 9.484], [8.05, 3.523, 12.731], [1.259, 4.335, 6.044], [4.125, 8.691, 8.588], [1.664, 5.653, 9.87], [7.865, 5.227, 7.26], [2.407, 1.551, 6.32], [9.801, 3.2, 16.613], [10.541, 4.958, 13.61], [0.943, 5.465, 8.467], [9.067, 4.085, 7.339], [7.696, 9.149, 9.243], [8.711, 2.437, 11.678], [0.387, 9.993, 7.87], [8.619, 9.544, 11.944], [1.841, 1.691, 18.437], [1.448, 0.438, 5.624], [7.76, 4.818, 11.756], [5.121, 8.464, 13.778], [7.754, 7.709, 8.559], [8.081, 1.772, 15.725], [8.077, 10.421, 8.325], [6.452, 5.454, 11.077], [5.927, 7.174, 13.325], [0.643, 8.482, 5.687], [5.111, 9.277, 6.248], [0.287, 9.986, 6.247], [4.492, 8.036, 7.132], [2.027, 2.975, 5.587], [0.948, 0.635, 8.871], [1.867, 4.512, 7.547], [0.482, 5.242, 12.121], [9.478, 10.384, 22.828], [9.72, 3.382, 20.663], [5.597, 10.377, 24.314], [4.396, 5.045, 18.747], [3.161, 3.388, 18.836], [4.5, 3.335, 20.64], [9.817, 10.488, 20.789], [5.921, 8.526, 20.233], [6.835, 5.947, 18.39], [8.615, 7.024, 19.048], [1.643, 1.623, 23.925], [3.098, 10.603, 18.834], [8.363, 1.635, 22.545], [9.679, 1.629, 18.797], [1.81, 3.386, 20.401], [6.895, 1.63, 23.939], [8.554, 3.32, 18.716], [4.235, 6.868, 22.834], [7.562, 3.764, 16.887], [2.788, 10.37, 24.352], [5.085, 7.665, 18.332], [5.597, 6.872, 24.316], [9.554, 5.093, 18.765], [2.79, 6.868, 24.353], [6.054, 10.448, 16.221], [8.043, 6.884, 24.366], [2.792, 3.369, 24.352], [11.141, 8.973, 16.543], [5.647, 5.128, 22.351], [1.646, 8.621, 23.93], [5.644, 1.625, 22.353], [1.644, 5.12, 23.928], [3.125, 6.717, 18.864], [8.699, 10.285, 17.131], [5.6, 3.38, 24.308], [7.15, 1.367, 18.3], [5.817, 1.619, 20.097], [11.393, 8.652, 20.373], [1.812, 5.044, 18.499], [11.098, 1.703, 20.249], [7.357, 6.978, 14.11], [11.05, 5.075, 20.244], [10.89, 1.635, 22.341], [6.976, 3.458, 19.954], [10.895, 8.629, 22.346], [5.648, 8.62, 22.356], [10.848, 10.384, 24.299], [6.894, 5.13, 23.941], [9.481, 6.884, 22.834], [7.008, 10.468, 20.516], [8.366, 8.632, 22.548], [8.043, 3.381, 24.361], [8.04, 10.381, 24.358], [9.775, 6.806, 20.716], [5.824, 5.205, 20.226], [2.578, 8.653, 19.195], [3.117, 1.62, 22.537], [10.849, 6.878, 24.307], [4.472, 6.884, 20.667], [9.479, 3.384, 22.83], [4.233, 10.371, 22.835], [4.53, 10.293, 20.384], [8.557, 10.306, 19.186], [2.358, 7.337, 16.963], [10.892, 5.132, 22.345], [3.121, 8.619, 22.544], [8.365, 5.137, 22.55], [3.117, 5.12, 22.539], [7.072, 6.852, 20.638], [10.851, 3.38, 24.301], [6.896, 8.628, 23.943], [4.233, 3.372, 22.83], [3.283, 3.723, 16.287], [6.201, 6.945, 11.728], [9.947, 8.726, 19.052], [5.627, 6.439, 16.368], [7.39, 8.639, 18.826], [4.422, 1.712, 18.625], [1.887, 2.119, 14.63], [0.766, 2.119, 12.456], [9.972, 6.301, 14.375], [0.973, 1.548, 13.718], [4.86, 8.615, 16.041], [5.873, 6.637, 17.649], [2.743, -0.058, 12.355], [1.959, 8.638, 16.862], [8.496, 2.979, 16.242], [1.799, 10.564, 20.416], [9.349, 3.896, 13.71], [10.893, 5.323, 16.723], [2.797, 0.008, 11.027], [9.604, 7.151, 17.154], [9.94, 8.235, 16.417], [5.198, -0.026, 12.765], [5.755, 4.289, 15.419], [0.339, 0.501, 14.24], [2.839, 9.716, 16.922], [0.983, 9.23, 12.951], [10.642, 0.965, 16.396]]}, "run_times": ["melt and quench of 2 cells with the learned potential PET-MAD, 64 runs (171 atoms): 2,069 to 6,524 s each on 4 vCPUs (AMD EPYC, Intel Xeon).", "r²SCAN relaxation, 128 runs (171 atoms): 123 to 849 s each on 16 vCPUs (AMD EPYC, Intel Xeon).", "HSE06 single point, 4 runs (171 atoms): 473 to 707 s each on 16 vCPUs (AMD EPYC)."]}